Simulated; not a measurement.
{"formula": "CsK2IrO4", "space_group": "I4/mmm", "property": "band gap", "method": {"name": "HSE06, without phonons or spin–orbit coupling", "program": "The DFT code (and the DFT code for the ground state's spin–orbit coupling)", "known_error": "In our one test on a magnet of a 4d or 5d metal HSE06's gap was about 2 eV wider than the measured one, and in 44 magnetic insulators of 3d metals it missed by 0.7 eV on average."}, "notes": ["Whether the gap is direct is judged in the zone of the magnetic cell, which is twice as large as the crystal's primitive cell and folds its bands.", "HSE06 with spin–orbit coupling isn't set up here for magnets.", "Spin–orbit coupling, which is left out, may change this gap.", "An atomic sphere holds only a third to three quarters of a 4d or 5d ion's spin.", "The remaining notes are on the crystal's structure and ground state.", "The magnetic orders were compared without spin–orbit coupling, which is strong on Ir, and can change which is lowest.", "r²SCAN can choose the wrong magnetic order, or give one to a crystal that really has none."], "caution": "Some of these results are doubtful; see the notes after them.", "values": {"band_gap_eV": 1.64, "gap_type": "indirect", "least_direct_gap_eV": 1.72, "band_gap_with_spin_orbit_eV": null, "sizes_of_the_largest_moments_within_atomic_spheres_μB": {"Ir": 0.69, "O": 0.22}}, "structure": {"cell": {"a": 6.635, "c": 7.189}, "sites": [["Cs", "2a", 0, 0, 0], ["K", "4d", 0, 0.5, 0.25], ["Ir", "2b", 0, 0, 0.5], ["O", "8h", 0.3029, 0.3029, 0]], "relaxed_in": "r²SCAN", "starting_structure": "a calculated one from the Alexandria database"}, "ground_state": {"method": "r²SCAN", "program": "The DFT code, and the DFT code for spin–orbit coupling, in r²SCAN's locally collinear form", "energy_above_hull_meV_per_atom": 55, "band_gap_eV": 0.44, "band_gap_with_spin_orbit_eV": 0.37, "magnetic_order": "antiferromagnetic"}, "notes_on_the_results": {"notes": ["HSE06 can hold up moments and open a false gap in a compound of a 4d or 5d metal that is really a metal, as many ruthenates and molybdates are.", "The remaining notes are on the crystal's structure and ground state.", "The two runs' gaps are 0.40 eV with the coupling and 0.46 eV without it, and the gap that is given adds that change to the ground state's own.", "With spin–orbit coupling, Ir's spin density can point many ways within each atom, and r²SCAN has no unique form for that. The run with it takes the locally collinear form, which follows the spin's direction at each point. The gap and Ir's spin can depend strongly on that choice, and on the code. The projected form, which is the DFT code's default and takes only the spin along one axis, tends to give narrower gaps, and the multicollinear form wider ones. None is known to be the most accurate."]}, "run_times": {"this_property": ["HSE06 single point with band energies (16 atoms, 32 k-points, bands at 1 k-point, spin-polarised): 47 s on 16 vCPUs (Intel Xeon)."]}}